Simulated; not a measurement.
{"formula": "Sr3Al2P4", "space_group": "C2/c", "property": "point defect", "of": {"defect": "Li on Sr's site", "site": ["Sr", "4e", 0, 0.0983, 0.25]}, "method": {"name": "r²SCAN supercell at one k-point, searched from several starting structures in PBEsol, corrected for its size, and set against HSE06's band edges", "program": "VASP 6.6.1, with our DFT code for the band edges and the permittivity, and pydefect 0.10.1 for the correction", "known_error": "Twenty-four acceptors' levels were 0.26 eV from measured ones on average, and mostly too deep; formation energies were 0.5 eV off for Schottky and Frenkel pairs, nearly all in halides, and a like calculation of neutral oxygen vacancies was 0.8 eV off."}, "notes": ["Charges from +1 to −1 were calculated, in a supercell of 54 atoms whose images lie 10.2 Å apart. There, at one mean-value k-point, away from Γ, VASP relaxed eleven defect structures with PBEsol, and then, with r²SCAN, the best at each charge that the defect held. A relaxation stops, often at its first step in the second functional, once it is predicted to gain under 4 meV more in the first or 8 meV in the second, and that gain is counted. One that runs out of steps may have up to 50 meV left. The size correction (after Kumagai and Oba) uses a static permittivity of 13.3 to 17.2 by axis. Of two sites it is on the one that is lowest at a charge of −1, by 0.03 eV in PBEsol. Its other charges were started only there, and on another site its levels may differ.", "This Li has no valence electron left to give once the defect's charge is −1, so at +1 the further holes are on the host's atoms. Only the nearest neighbours are listed, so longer bonds may be left out.", "The remaining notes are on the crystal's structure and ground state.", "The gap in r²SCAN is typically 20 to 30% too narrow, by our tests."], "caution": "Some of these results are doubtful; see the notes after them.", "structure": {"cell": {"a": 13.199, "b": 10.184, "c": 6.682, "beta": 91.21}, "sites": [["Sr", "4e", 0, 0.0983, 0.25], ["Sr", "8f", 0.1226, 0.3692, 0.5427], ["Al", "8f", 0.2051, 0.1231, 0.9197], ["P", "8f", 0.1186, 0.3225, 0.0237], ["P", "8f", 0.1608, 0.0789, 0.5789]], "relaxed_in": "r²SCAN", "starting_structure": "a calculated one from the Materials Project"}, "values": {"host_band_gap_eV": 1.98, "stable_charges": [1, -1], "transition_levels": [{"charges": "+1/-1", "above_valence_band_eV": 0.42, "below_conduction_band_eV": 1.55}], "formation_energy_with_fermi_level_at_valence_band_top_eV": {"+1": 0.72, "-1": 1.56}, "formation_energy_with_fermi_level_in_mid_gap_eV": 0.57, "growth_for_these_energies": {"favours_the_defect": "most", "chemical_potentials_from_elements_at_0_K_eV": {"Li": -1.35, "Sr": -2.42}, "in_equilibrium_with": ["solid AlP from the Materials Project", "solid SrP₃ from the Materials Project", "solid LiSrAlP₂ from our own calculations"]}}, "ground_state": {"method": "r²SCAN", "program": "our DFT code", "energy_above_hull_meV_per_atom": 0, "magnetic_order": "none"}, "notes_on_the_results": {"notes": ["Aligned by the mean electrostatic potential, HSE06's valence-band top lies 0.28 eV below r²SCAN's, and its conduction-band bottom 0.07 eV above r²SCAN's, whose gap is 1.62 eV with the supercell's settings. Unless it is said below, a deep level stays put while those edges move, so its depth changes by that edge's shift.", "The level (+1/−1) takes more than one electron at once (negative U), and there the charge 0 lies 0.33 eV higher with its hole self-trapped (and its self-interaction taken out).", "At a charge of −1, it has 4 P at 2.70 to 3.03 Å and 4 Al at 3.41 to 3.54 Å, where Sr had 6 P at 3.03 to 3.17 Å and 4 Al at 3.54 to 3.68 Å (of which 2 P are now 3.58 Å away), and lies 0.4 Å off the site. At a charge of +1, it has 5 P at 2.57 to 3.11 Å and 2 Al at 3.17 to 3.24 Å, where Sr had 6 P at 3.03 to 3.17 Å and 4 Al at 3.54 to 3.68 Å (of which 2 Al are now 3.99 to 4.20 Å away and 1 P is now 3.72 Å away), and lies 0.5 Å off the site, and one P atom has moved 1.0 Å towards the defect's site, and two P have formed a bond of 2.27 Å.", "These further numbers aren't settled. The distortion that traps the hole costs 0.45 eV, so that its light would peak at 1.43 eV.", "With the Fermi level at the valence-band top, the formation energy is 1.47 eV at a charge of 0. By these runs that charge is never stable.", "With the Fermi level less than 0.41 eV below the conduction-band bottom its energy is below zero, so it would form until it had pushed the Fermi level back.", "The remaining notes are on the crystal's structure and ground state.", "Learned potentials relaxed some other structures of this formula and put them higher, and DFT didn't calculate them, so one may still be lower."]}, "run_times": {"this_property": ["Our DFT code, r²SCAN single point (18 atoms, 24 k-points): 9 s on 4 vCPUs (AMD EPYC).", "Our DFT code, HSE06 single point (18 atoms, 36 k-points): 84 s on 32 vCPUs (AMD EPYC).", "Our DFT code, r²SCAN single point with band energies (18 atoms, 50 k-points, bands at 4 k-points): 13 s on 4 vCPUs (AMD EPYC).", "Our DFT code, r²SCAN DFPT Γ-point phonons, permittivity and Born charges with their ground state (18 atoms, 32 k-points, further k-points of its own for the field's response): 81 s on 16 vCPUs (AMD EPYC).", "pydefect, finite-size charge corrections, 13 runs: 2 to 4 s each on 4 vCPUs (AMD EPYC), summing to 37 s.", "Its runs, timed or not, include those on the perfect crystal, and any on an element, but not those behind its hull of competing phases."]}}